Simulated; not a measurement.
{"formula": "CsSmCdSe3", "space_group": "Cmcm", "property": "relaxed structure and ground state", "method": {"name": "PBE+D3", "program": "our DFT code", "in_general": "The crystal is relaxed with density functional theory in our DFT code, a plane-wave PAW code, using PBE+D3, with spin. That is PBE, a GGA functional, with the D3(BJ) correction for dispersion forces. DFT starts from a learned potential's guess (PET-MAD or PET-OMat) where that lies near the starting structure, and from the starting structure too where the guess goes far. A few collinear magnetic orders are tried wherever a moment survives, and the relaxation keeps the starting symmetry unless such an order lowers it. All this is at 0 K, for perfectly ordered crystals, without zero-point energy, spin–orbit coupling or a Hubbard U.", "caveats": ["Holding 4f in the core can leave false steps in formation energy against La and Lu, which keep it in the valence. We haven't measured them in PBE+D3. A frozen 4f shell overstates the lanthanides' contraction. In our r²SCAN tests against measured cells, insulators' volumes were typically 2% too large with Pr or Nd and 1 to 2% too small with Dy to Tm, against 0.5% too large with Y, La or Lu.", "Our PAW files hold the 4f electrons of Sm in the core, as those of a trivalent ion, so its 4f moments and levels are left out unless a method treats that shell by name."]}, "notes": ["Sm is calculated as trivalent, with its 4f electrons held in the core, so their moment and levels are left out. Its PAW file is pslibrary's, regenerated by Quantum ESPRESSO 7.5's atomic code with an added f projector that was set by agreement with VASP.", "Holding 4f in the core can leave false steps in formation energy against La and Lu, which keep it in the valence. We haven't measured them in PBE+D3. A frozen 4f shell overstates the lanthanides' contraction. In our r²SCAN tests against measured cells, insulators' volumes were typically 2% too large with Pr or Nd and 1 to 2% too small with Dy to Tm, against 0.5% too large with Y, La or Lu."], "values": {"volume_Å3_per_atom": 31.67, "density_g_per_cm3": 5.53, "formation_energy_eV_per_atom": -1.368, "band_gap_eV": 2.07, "least_direct_gap_eV": 2.07, "magnetic_order_without_4f_moments": "none"}, "structure": {"cell": {"a": 4.292, "b": 15.846, "c": 11.175}, "sites": [["Cs", "4c", 0, 0.256, 0.25], ["Sm", "4a", 0, 0, 0], ["Cd", "4c", 0, 0.5404, 0.25], ["Se", "4c", 0, 0.9374, 0.25], ["Se", "8f", 0, 0.377, 0.5477]], "relaxed_in": "PBE+D3", "starting_structure": "a measured one from the Crystallography Open Database", "before_relaxation": {"space_group": "Cmcm", "cell": {"a": 4.3, "b": 15.779, "c": 11.201}, "sites": [["Cs", "4c", 0, 0.2575, 0.25], ["Sm", "4a", 0, 0, 0], ["Cd", "4c", 0, 0.5407, 0.25], ["Se", "4c", 0, 0.9397, 0.25], ["Se", "8f", 0, 0.3783, 0.5488]]}}, "measured": ["Measured at 153 K: a = 4.300 Å, b = 15.779 Å and c = 11.201 Å (Mitchell et al., Inorganic Chemistry, 2003; COD 4313791). The relaxed volume is the same. In the measured cell, the relaxed fractional coordinates put every atom within 0.04 Å of its measured place."], "notes_on_the_results": {"notes": ["Relaxed CsSmCdSe₃: space group Cmcm, 12 atoms in the primitive cell, 31.67 Å³ per atom, 5.53 g/cm³", "Neighbours: Cs has 8 Se (2 at 3.59, 4 at 3.76 and 2 at 3.84 Å). Sm has 6 Se (4 at 2.95 and 2 at 2.96 Å) [SmSe₆ octahedron, angles 87 to 93°]. Cd has 4 Se (2 at 2.61 and 2 at 2.70 Å) [CdSe₄ tetrahedron, angles 106 to 120°]. Se1 has 2 Cd at 2.70 Å, 2 Sm at 2.96 Å and 2 Cs at 3.59 Å. Se2 has 1 Cd at 2.61 Å, 2 Sm at 2.95 Å and 3 Cs (2 at 3.76 and 1 at 3.84 Å). The shortest Sm–Cd distance is 3.58 Å.", "Formation energy: −1.368 eV per atom, from bcc Cs (space group Im-3m), rhombohedral Sm (space group R-3m), hcp Cd (space group P6_3/mmc) and trigonal Se (space group P3_121).", "Magnetism: no moments survive from a start with parallel spins. Sm's 4f moment is left out, since its 4f electrons are held in the core.", "Band gap (PBE+D3): 2.07 eV, direct, at Γ."]}, "run_times": {"this_calculation": ["Our DFT code, PBE+D3 single point, 2 runs (12 atoms): 14 s (24 k-points, spin-polarised) and 29 s (120 k-points) on 4 vCPUs.", "Our DFT code, PBE+D3 relaxation (12 atoms, 24 k-points, 7 steps): 80 s on 4 vCPUs (Intel Xeon).", "Our DFT code, PBE+D3 single point with band energies, 2 runs (12 atoms, 24 k-points): 15 s (bands at 4 k-points) and 37 s (bands at 49 k-points) on 4 vCPUs (Intel Xeon).", "s-dftd3, D3 dispersion energies at several volumes (12 atoms): 1 s on 4 vCPUs (Intel Xeon).", "Together these used 12 vCPU-minutes."]}}